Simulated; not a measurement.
{"formula": "La3AsP2", "space_group": "I4/mmm", "property": "orbital make-up of the electronic states", "method": {"name": "r²SCAN+rVV10, with Löwdin's projections of the states", "program": "our DFT code", "known_error": "In our tests on 61 crystals, our DFT code and VASP agreed within 0.05 eV on a centre and 1 point on a share nine times in ten, but another choice of orbitals often changes a share by 10 to 60% of itself, and typically moves a centre by 0.1 eV, or by 0.3 for an early metal's d and 0.7 for a metal's p."}, "notes": ["Our DFT code projects the states on free atoms' orbitals, made orthogonal by Löwdin's method, and our own script averages over energy, so counts and shares are approximate.", "A shell's centre is the mean energy of the middle 80% of its filled states, over all its element's atoms, and its marks are the means around their 10% and 90% points. Its count includes its share of the bonds, so a formally empty shell has one too.", "Energies are from the Fermi level, and states are counted down to −12 eV, or −17 for La 5d, As 4s, As 4p and P 3p. A shell may have gaps between its marks, so its centre is a mean and needn't be a level. Weight in a distant band can pull a mark far out, and the centre too.", "Densities of states are of both spins, and are converged to about 5%, except beside narrow peaks and in dips. Those at the Fermi level are averaged over about 0.1 eV, so beside a steep edge they take in its tail.", "The rest of the states lies in shells that aren't named, such as most elements' outer s, or in no orbital, as between the atoms. Most metals' empty p shells aren't projected on, so their neighbours' counts and shares take in part of that weight.", "The d shell of La is wide enough to take in part of the neighbours' states, so its weight in the filled states and at the Fermi level can be too high.", "The f shell of La is empty in the free atom, so its count is mixed in from other states, and its weight in the filled states and at the Fermi level depends much on the projection."], "caution": "The crystal's structure or ground state is in some doubt; see the notes after the results.", "structure": {"cell": {"a": 4.309, "c": 18.274}, "sites": [["La", "2a", 0, 0, 0], ["La", "4e", 0, 0, 0.3316], ["As", "2b", 0, 0, 0.5], ["P", "4e", 0, 0, 0.1668]], "relaxed_in": "r²SCAN+rVV10", "starting_structure": "a calculated one from the Alexandria database"}, "values": {"filled_shells": {"La 5d": {"electrons_per_atom": 1.9, "centre_eV": null, "lower_mark_eV": null, "upper_mark_eV": -0.9}, "La 4f": {"electrons_per_atom": 0.2, "centre_eV": -1.15, "lower_mark_eV": -4.3, "upper_mark_eV": -0.4}, "As 4s": {"electrons_per_atom": 1.6, "centre_eV": -9.48, "lower_mark_eV": -10.8, "upper_mark_eV": -9.0}, "As 4p": {"electrons_per_atom": 3.9, "centre_eV": -1.52, "lower_mark_eV": -3.6, "upper_mark_eV": -0.7}, "P 3p": {"electrons_per_atom": 4.0, "centre_eV": -1.53, "lower_mark_eV": -3.1, "upper_mark_eV": -0.8}}, "states_at_the_fermi_level_per_eV_per_atom": 0.019, "mean_states_per_eV_per_atom_in_ranges_from_the_fermi_level": {"−1.5 to 0 eV": 1.06, "−0.3 to 0 eV": 0.066, "0 to 0.3 eV": 0.029, "0 to 1.5 eV": 0.19}, "shares_at_the_fermi_level_percent": {"La 5d": 31, "P 3p": 28, "As 4p": 27, "La 4f": 12, "the rest": 2}, "states_at_the_fermi_level_per_eV_per_atom_of_its_element": {"La 5d": 0.012, "La 4f": 0.005, "As 4s": 0.0, "As 4p": 0.031, "P 3p": 0.016}}, "ground_state": {"method": "r²SCAN+rVV10", "program": "our DFT code", "energy_above_hull_meV_per_atom": 5, "magnetic_order": "none"}, "notes_on_the_results": {"notes": ["Part of La 5d lies far down, among the s bands, which pull its lower mark down to −8.6 eV, and can pull its centre too, which comes out at −2.26 eV, so neither is given as a value.", "Within 1.5 eV of the Fermi level the density of states, per eV and atom and averaged over about 0.1 eV, is highest (2.56) at −1.25 eV. It stays above half of that from −1.78 to −0.98 eV, which reaches beyond those 1.5 eV. Within 1.5 eV of the Fermi level it is lowest (0.011) at +0.05 eV.", "The remaining notes are on the crystal's structure and ground state.", "The ground state's bands, in r²SCAN+rVV10, touch or overlap only slightly, and that functional can close a real gap."]}, "run_times": {"this_property": ["Our DFT code, r²SCAN+rVV10 single point with density of states (6 atoms, 9×9×9 k-mesh, 16×16×16 k-mesh for the density of states): 19 s on 16 vCPUs (AMD EPYC)."]}}